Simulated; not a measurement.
{"formula": "Y7Ru2Bi2", "space_group": "Imm2", "property": "Mössbauer parameters", "of": {"nucleus": "99Ru"}, "method": {"name": "r²SCAN", "program": "dft", "known_error": "In our tests its isomer shifts missed 11 measured ones by 0.06 mm/s on average, of a range of 1.9."}, "notes": ["The parameters are for atoms at rest. Velocities are for the γ ray of 89.4 keV. The coupling is eQVzz, for the excited level's tabulated quadrupole moment Q of +231 mb (Stone, IAEA, INDC(NDS)-0833, 2021).", "The hyperfine field rests on the calculated magnetic order, leaves out its orbital and dipolar parts, which can be as large, and isn't given as a value. In our tests on two oxides, with parallel spins, it was 0.9 and 2.9 times the measured one.", "The isomer shift is against Ru metal, from the density at the nucleus by a straight line that is fitted to the measured shifts of 11 sites. Four of those are complex ions, which we calculated in salts of our own choice. We haven't compared this nucleus's calculated couplings with measured ones.", "Spin–orbit coupling is left out, which can move the gradients at and beside Bi. In our tests it moved some heavy elements' by next to nothing, and Bi's in Bi₂Se₃ by over half.", "The gradients are those of the magnetic state, whose order, uneven filling of the orbitals or slight distortion can give a site a gradient or an asymmetry that the structure's symmetry forbids.", "The remaining notes are on the crystal's structure and ground state.", "r²SCAN can give a metal moments that are too large, or that the real one lacks, and can choose the wrong order."], "values": {"sites": {"Ru": {"isomer_shift_mm_per_s": 0.14, "quadrupole_coupling_mm_per_s": -0.47, "Vzz_1e21_V_per_m2": -6.09, "asymmetry": 0.63, "Vzz_axis": "at 87° to its shortest bond (to Y)", "contact_hyperfine_field_T": null}}}, "structure": {"cell": {"a": 4.059, "b": 15.873, "c": 9.402}, "sites": [["Y", "2a", 0, 0, 0], ["Y", "4d", 0, 0.1305, 0.4122], ["Y", "4d", 0, 0.314, 0.6181], ["Y", "4d", 0, 0.3511, 0.257], ["Ru", "4d", 0, 0.2415, 0.9301], ["Bi", "2a", 0, 0, 0.6668], ["Bi", "2b", 0, 0.5, 0.7561]], "relaxed_in": "r²SCAN", "starting_structure": "a calculated one from the Alexandria database"}, "ground_state": {"method": "r²SCAN", "program": "dft", "energy_above_hull_meV_per_atom": 82, "magnetic_order": "antiferromagnetic"}, "notes_on_the_results": {"notes": ["At Ru the calculation gives a contact hyperfine field of size 7.7 T.", "By Löwdin's projections, Ru's d orbitals hold 7.62 electrons, and dxy + dx²−y² − (dxz + dyz)/2 − dz² is +0.02, with z along the axis of Vzz. These counts move charge from anions to cations, so they compare only between sites with like neighbours, and to about 0.03 electron. A positive imbalance makes Vzz more positive, but uneven p orbitals, which aren't counted, often outweigh it."]}, "run_times": {"this_property": ["r²SCAN single point with electric field gradients, 2 runs (22 atoms, spin-polarised): 1.8 min (144 k-points) and 3.8 min (300 k-points) on 16 vCPUs (AMD EPYC).", "r²SCAN single point (22 atoms, 144 k-points, spin-polarised): 2.8 min on 16 vCPUs (AMD EPYC).", "Together these used 2.2 vCPU-hours."]}}